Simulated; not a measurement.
{"material": "amorphous SiO₂/largely crystalline HfO₂ with an oxide layer of 75% Sn and 25% Sc", "family": "dipole layers between amorphous silica and largely crystalline hafnia", "design": {"dopant": "Sc", "codopant": "Sn", "share": 75}, "added_cations_1e14_per_cm2": {"Sc": 1.81, "Sn": 5.44}, "method": "Learned potentials made this structure. NEP89 quenched the two films, and PET-MAD relaxed them, and then, with every mass set to 25 u, melted the middle of the stack at 5000 K, held it at 3200 K for 4.5 ps, cooled it to 1400 K in 9 ps and then to 100 K, and relaxed it. r²SCAN at 500 eV (PAW, Γ point, dipole correction) then relaxed it for up to 12 steps, towards 0.12 eV/Å. Atoms tagged 0 stayed where the potentials put them, and those tagged 2 moved as one body. The undoped stacks' and crystalline oxides' values were calculated beforehand in the DFT code, with the same PAW files. A threshold shift is the vacuum step of a blank, which is the same stack with a layer of HfO₂, less this stack's.", "check_against_measurements": "This method missed its check: for six elements, differences between mean shifts were 0.32 V off, where 0.25 was allowed and predicting no change gives 0.44. That supports a large change's direction, and not its size. The other quantities are unchecked. Measured with Sc alone, in other stacks: −0.05 V for a whole film of its oxide, with fixed charge taken out (Adachi et al., ECS Transactions 11(4), 157, 2007). No measured shift was compared for Sn.", "limits": "There is no silicon channel, gate metal or fixed charge, and the layer was put at the interface by hand. The potentials have no explicit long-range electrostatics. PET-MAD's energies favour large dipoles more than r²SCAN's do, so it probably exaggerates differences between layers. The slab's free faces can set its gap. The melt's height is fixed by an assumed volume for each oxide, which the added thickness mostly repeats.", "note": "This is one small glass. Its step scatters from glass to glass by 0.6 to 1.2 V, depending on the layer, so only the mean of many is a prediction. A state's shares are as the DFT code divides it among the atoms, and another division would give other shares.", "zero_of_the_shifts": "The blank only adds HfO₂ to HfO₂, which should shift nothing, yet its vacuum step lies 0.26 ± 0.05 V from that of the stack with no layer, for an unknown cause. So the zero of these shifts is unsure by about that much, and those from the blank were mostly more negative than the measured ones. This layer's mean shift is negative from the blank and positive from the stack with no layer, so the calculation doesn't show which way it moves a threshold.", "threshold_shift_of_all_cells_V": {"mean": -0.063, "standard_error": 0.071, "cells": 120, "mean_from_the_stack_with_no_layer": 0.221}, "r2SCAN": {"vacuum_step_hafnia_less_silica_eV": -2.226, "slab_gap_eV": 3.033, "highest_filled_state_shares": {"O": 0.96, "Si": 0.02, "Hf": 0.0, "Sn": 0.01, "Sc": 0.01}, "lowest_empty_state_shares": {"O": 0.56, "Si": 0.02, "Hf": 0.06, "Sn": 0.35, "Sc": 0.01}, "threshold_shift_V": 0.402, "largest_force_left_eV_per_angstrom": 0.084, "dopants": {"Sc": {"effective_coordination_number": 4.1, "oxygen_bond_angstrom": 2.015, "share_of_its_oxygens_on_Si": 0.33, "share_of_its_oxygens_on_Hf": 0.33}, "Sn": {"effective_coordination_number": 4.37, "oxygen_bond_angstrom": 1.978, "share_of_its_oxygens_on_Si": 0.43, "share_of_its_oxygens_on_Hf": 0.43}}, "Si_O_Si_bridges": 41, "oxygens_on_one_Si": 14, "O_O_bonds": 0}, "structure_from_the_learned_potentials": {"cell_angstrom": [10.5, 10.5, 29.0], "elements": "O Si O O O O O O Si Si O O O Si O O O Si O O Si O O O Si Si O Si Si Si Si O O O O O O Si Si O Si O Si O O O O O Si Si O O O Si O O O Si O O Si O Si O O Si Si O O O O O Hf O O O Hf O O O O O O O O O Hf O Hf O O O O O O O Hf O O O O O Hf O Hf O O O Hf O Hf Hf Hf O O O Hf O Hf Hf O O O Hf Hf O Hf O Hf O O Hf O O O Hf O Hf Hf Hf O Hf O O Sn Sn Sn O O O O Sn O O O O O Sn Sc O Sn Sc O O O O O", "tags": "11000011000111110101000110110001100010001001010111000100100101010110100021211122221122221212212211122111121222221212111121122122212211111212211111111111111111111111111", "positions_angstrom": [[9.248, 4.9, 12.766], [0.848, 1.037, 9.286], [7.84, 9.416, 5.669], [8.157, 5.403, 7.458], [1.144, 0.239, 5.915], [3.814, 4.537, 5.656], [6.543, 8.642, 10.262], [6.846, 0.768, 9.659], [5.002, 1.686, 6.191], [2.759, 5.348, 6.619], [5.724, 2.92, 5.445], [4.807, 4.251, 12.332], [4.419, 10.19, 9.876], [3.123, 10.407, 10.85], [7.316, 3.736, 11.704], [3.059, 6.149, 12.181], [7.448, 3.324, 8.966], [8.299, 4.997, 11.424], [1.737, 1.59, 8.038], [3.09, 9.268, 11.986], [8.158, 5.497, 5.83], [0.932, 2.723, 5.717], [3.029, 6.828, 6.037], [9.094, 4.877, 9.987], [6.86, 7.881, 11.67], [9.995, 9.21, 8.721], [6.287, 0.934, 15.333], [2.047, 2.659, 11.382], [6.322, 9.556, 6.235], [4.019, 7.942, 6.653], [8.679, 4.283, 8.508], [4.841, 5.619, 10.114], [7.951, 8.736, 12.512], [1.177, 5.092, 6.517], [6.14, 9.698, 7.853], [0.122, 8.522, 5.672], [9.984, 2.779, 15.102], [4.744, 5.787, 8.515], [5.435, 4.437, 5.9], [9.903, 0.354, 8.771], [3.819, 5.066, 11.318], [5.652, 0.36, 5.574], [0.051, 3.935, 6.295], [2.726, 3.981, 10.754], [9.838, 3.474, 7.69], [5.355, 2.721, 10.306], [8.956, 8.503, 7.708], [1.708, 10.356, 10.041], [10.358, 9.406, 15.011], [6.29, 2.194, 9.093], [4.578, 7.365, 8.089], [5.369, 8.294, 5.821], [9.338, 4.465, 5.341], [5.123, 1.495, 14.287], [8.583, 6.984, 5.43], [2.973, 9.179, 6.562], [0.777, 2.212, 10.425], [1.333, 9.26, 6.519], [5.412, 1.902, 7.736], [5.823, 1.9, 12.872], [9.041, 8.372, 6.087], [2.362, 6.868, 17.236], [1.845, 1.586, 6.418], [10.469, 9.856, 13.448], [5.596, 4.886, 7.462], [5.826, 3.121, 11.811], [5.968, 9.904, 9.44], [3.397, 1.702, 6.008], [9.727, 8.603, 10.15], [3.217, 5.222, 8.201], [0.969, 8.95, 8.076], [6.674, 5.241, 5.201], [6.515, 7.846, 23.373], [1.361, 2.837, 19.511], [10.471, 6.108, 23.746], [4.563, 2.737, 15.177], [8.121, 0.963, 19.417], [9.196, 2.657, 20.145], [2.413, 9.604, 23.793], [5.218, 9.595, 23.742], [2.731, 4.348, 21.969], [0.012, 4.359, 21.783], [4.059, 9.36, 20.197], [6.533, 2.244, 19.701], [2.414, 6.098, 23.787], [7.987, 0.849, 21.982], [6.513, 0.847, 23.369], [7.659, 9.6, 23.799], [10.453, 4.337, 19.619], [0.018, 0.851, 21.786], [9.523, 7.314, 17.8], [10.463, 2.611, 23.737], [2.737, 0.849, 21.978], [9.203, 9.703, 20.156], [5.268, 7.841, 21.784], [7.99, 7.854, 21.988], [0.897, 0.635, 19.768], [6.503, 6.202, 19.318], [5.552, 7.779, 12.594], [5.261, 4.345, 21.776], [2.407, 2.603, 23.788], [1.112, 6.347, 19.57], [4.851, 0.763, 19.639], [6.525, 10.039, 19.611], [2.978, 2.615, 18.223], [0.02, 7.865, 21.793], [5.767, 6.1, 16.35], [7.984, 4.355, 21.976], [3.852, 6.098, 22.26], [7.654, 2.6, 23.788], [9.102, 6.104, 22.272], [1.264, 4.352, 23.366], [7.427, 6.156, 17.386], [5.267, 0.842, 21.781], [0.346, 7.052, 12.316], [5.216, 6.091, 23.738], [2.688, 7.569, 19.246], [3.201, 7.68, 14.593], [10.06, 7.781, 19.656], [5.74, 8.088, 19.58], [5.212, 2.599, 23.735], [7.181, 3.442, 15.217], [4.091, 2.691, 20.146], [1.269, 7.854, 23.376], [1.264, 0.852, 23.371], [4.787, 1.389, 17.734], [3.853, 9.599, 22.265], [7.659, 6.096, 23.797], [9.097, 2.604, 22.263], [3.992, 6.344, 20.13], [10.469, 9.612, 23.757], [3.848, 2.599, 22.258], [4.539, 3.945, 17.937], [0.64, 0.042, 15.854], [7.654, 0.97, 17.416], [0.362, 6.3, 16.627], [0.31, 7.864, 15.209], [6.509, 4.348, 23.364], [5.991, 2.767, 16.663], [9.106, 9.604, 22.277], [2.738, 7.851, 21.981], [5.721, 4.173, 19.552], [2.005, 2.604, 16.525], [9.183, 6.005, 20.195], [9.842, 8.631, 12.063], [4.219, 7.314, 16.288], [6.91, 9.77, 16.334], [8.802, 9.806, 15.59], [4.034, 0.346, 14.042], [7.09, 4.16, 17.924], [4.366, 8.153, 18.099], [8.749, 4.284, 14.552], [10.055, 0.932, 18.38], [6.98, 8.257, 17.709], [7.493, 6.404, 11.385], [0.015, 4.628, 17.693], [1.558, 2.967, 12.908], [4.321, 8.97, 13.522], [1.734, 6.628, 13.498], [5.415, 8.785, 15.39], [1.441, 3.216, 14.808], [9.662, 1.148, 16.432], [2.714, 0.744, 18.994], [1.234, 9.059, 19.526], [1.158, 5.193, 14.942], [8.851, 5.78, 15.847], [3.118, 1.436, 11.436]]}, "structure_after_r2SCAN": {"cell_angstrom": [10.5, 10.5, 29.0], "elements": "O Si O O O O O O Si Si O O O Si O O O Si O O Si O O O Si Si O Si Si Si Si O O O O O O Si Si O Si O Si O O O O O Si Si O O O Si O O O Si O O Si O Si O O Si Si O O O O O Hf O O O Hf O O O O O O O O O Hf O Hf O O O O O O O Hf O O O O O Hf O Hf O O O Hf O Hf Hf Hf O O O Hf O Hf Hf O O O Hf Hf O Hf O Hf O O Hf O O O Hf O Hf Hf Hf O Hf O O Sn Sn Sn O O O O Sn O O O O O Sn Sc O Sn Sc O O O O O", "tags": "11000011000111110101000110110001100010001001010111000100100101010110100021211122221122221212212211122111121222221212111121122122212211111212211111111111111111111111111", "positions_angstrom": [[9.492, 4.961, 12.564], [0.858, 1.039, 9.293], [7.84, 9.416, 5.669], [8.157, 5.403, 7.458], [1.144, 0.239, 5.915], [3.814, 4.537, 5.656], [6.672, 8.704, 10.209], [6.822, 0.803, 9.67], [5.002, 1.686, 6.191], [2.759, 5.348, 6.619], [5.724, 2.92, 5.445], [4.788, 4.304, 12.322], [4.436, 10.136, 9.916], [3.143, 10.437, 10.87], [7.331, 3.989, 11.639], [3.13, 6.29, 12.014], [7.448, 3.324, 8.966], [8.41, 5.149, 11.359], [1.737, 1.59, 8.038], [3.151, 9.405, 12.13], [8.158, 5.497, 5.83], [0.932, 2.723, 5.717], [3.029, 6.828, 6.037], [9.134, 4.964, 9.912], [7.016, 8.053, 11.649], [9.995, 9.21, 8.721], [6.672, 1.263, 15.22], [2.114, 2.716, 11.321], [6.322, 9.556, 6.235], [4.019, 7.942, 6.653], [8.679, 4.283, 8.508], [4.928, 5.626, 10.094], [8.053, 8.984, 12.486], [1.177, 5.092, 6.517], [6.14, 9.698, 7.853], [0.122, 8.522, 5.672], [10.406, 3.261, 15.072], [4.744, 5.787, 8.515], [5.435, 4.437, 5.9], [9.903, 0.354, 8.771], [3.853, 5.116, 11.254], [5.652, 0.36, 5.574], [0.051, 3.935, 6.295], [2.768, 4.04, 10.678], [9.838, 3.474, 7.69], [5.378, 2.811, 10.287], [8.956, 8.503, 7.708], [1.71, 10.356, 10.084], [10.762, 9.837, 14.82], [6.279, 2.22, 9.083], [4.578, 7.365, 8.089], [5.369, 8.294, 5.821], [9.338, 4.465, 5.341], [5.427, 1.776, 14.259], [8.583, 6.984, 5.43], [2.973, 9.179, 6.562], [0.817, 2.236, 10.414], [1.333, 9.26, 6.519], [5.412, 1.902, 7.736], [6.032, 2.043, 12.779], [9.041, 8.372, 6.087], [2.859, 7.222, 17.119], [1.845, 1.586, 6.418], [10.694, 10.167, 13.228], [5.596, 4.886, 7.462], [5.899, 3.279, 11.752], [5.983, 9.927, 9.429], [3.397, 1.702, 6.008], [9.77, 8.57, 10.144], [3.217, 5.222, 8.201], [0.969, 8.95, 8.076], [6.674, 5.241, 5.201], [7.037, 8.29, 23.191], [1.858, 3.282, 19.319], [10.993, 6.551, 23.564], [4.981, 3.085, 15.098], [8.602, 1.387, 19.24], [9.708, 3.083, 19.968], [2.935, 10.048, 23.611], [5.74, 10.039, 23.56], [3.254, 4.792, 21.787], [0.534, 4.803, 21.601], [4.548, 9.784, 20.013], [7.026, 2.671, 19.515], [2.936, 6.542, 23.605], [8.51, 1.293, 21.8], [7.036, 1.29, 23.187], [8.182, 10.044, 23.617], [10.947, 4.77, 19.441], [0.54, 1.294, 21.604], [10.032, 7.753, 17.625], [10.986, 3.055, 23.555], [3.259, 1.292, 21.796], [9.706, 10.14, 19.98], [5.79, 8.284, 21.602], [8.512, 8.297, 21.806], [1.377, 1.09, 19.572], [7.0, 6.616, 19.172], [5.682, 7.987, 12.538], [5.783, 4.789, 21.594], [2.93, 3.046, 23.606], [1.609, 6.796, 19.42], [5.33, 1.191, 19.467], [7.008, 10.468, 19.434], [3.477, 3.043, 18.038], [0.542, 8.308, 21.611], [6.293, 6.454, 16.217], [8.506, 4.798, 21.794], [4.374, 6.541, 22.078], [8.177, 3.044, 23.606], [9.624, 6.547, 22.09], [1.786, 4.796, 23.184], [7.951, 6.566, 17.256], [5.789, 1.286, 21.599], [0.388, 7.258, 12.472], [5.739, 6.535, 23.556], [3.178, 8.018, 19.083], [3.63, 7.948, 14.548], [10.563, 8.228, 19.473], [6.229, 8.501, 19.406], [5.735, 3.042, 23.553], [7.615, 3.776, 15.041], [4.591, 3.131, 19.968], [1.792, 8.297, 23.194], [1.786, 1.296, 23.189], [5.258, 1.798, 17.578], [4.375, 10.043, 22.083], [8.182, 6.54, 23.615], [9.619, 3.048, 22.081], [4.503, 6.805, 19.957], [10.992, 10.055, 23.575], [4.37, 3.043, 22.076], [5.049, 4.368, 17.762], [1.045, 0.55, 15.534], [8.099, 1.407, 17.242], [0.876, 6.738, 16.46], [0.819, 8.342, 15.104], [7.032, 4.791, 23.182], [6.483, 3.163, 16.526], [9.628, 10.047, 22.095], [3.26, 8.295, 21.799], [6.23, 4.602, 19.381], [2.465, 3.067, 16.374], [9.685, 6.445, 20.01], [9.938, 8.828, 12.03], [4.726, 7.624, 16.167], [7.352, 10.144, 16.191], [9.239, 10.18, 15.488], [4.298, 0.638, 14.11], [7.612, 4.574, 17.769], [4.855, 8.567, 17.92], [9.161, 4.694, 14.441], [10.528, 1.357, 18.184], [7.474, 8.66, 17.576], [7.686, 6.593, 11.437], [0.465, 5.089, 17.532], [1.705, 3.034, 12.864], [4.638, 9.312, 13.5], [2.066, 7.149, 13.342], [5.885, 9.111, 15.257], [1.844, 3.64, 14.668], [10.075, 1.579, 16.256], [3.195, 1.181, 18.822], [1.723, 9.509, 19.315], [1.608, 5.623, 14.772], [9.311, 6.222, 15.668], [3.183, 1.489, 11.36]]}, "run_times": ["melt and quench of 2 cells with the learned potential PET-MAD, 64 runs (167 atoms): 2,119 to 5,516 s each on 4 vCPUs (AMD EPYC, Intel Xeon).", "r²SCAN relaxation, 127 runs (167 atoms): 116 to 1,240 s each on 16 vCPUs (AMD EPYC, Intel Xeon).", "HSE06 single point, 4 runs (167 atoms): 439 to 842 s each on 16 vCPUs (AMD EPYC, Intel Xeon)."]}